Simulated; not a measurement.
{"formula": "CaLa3Cu2", "space_group": "Pmc2_1", "property": "electric field gradients and quadrupole couplings", "method": {"name": "r²SCAN", "program": "dft", "known_error": "In our tests on 74 crystals, 83 quadrupole couplings of various elements lay typically 10% from the measured ones, and within 25% four times in five, though small ones can be far off."}, "notes": ["The gradients are for atoms at rest. Vzz is the tensor's principal value of largest size. A coupling is the size of eQVzz/h, for the isotope's tabulated quadrupole moment Q (Stone, IAEA, INDC(NDS)-0833, 2021). A site's number counts its element's sites in the structure's order."], "caution": "Some of these results are doubtful; see the notes after them.", "structure": {"cell": {"a": 5.093, "b": 9.082, "c": 7.32}, "sites": [["Ca", "2a", 0, 0.0757, 0], ["La", "2a", 0, 0.3454, 0.3652], ["La", "2b", 0.5, 0.1644, 0.653], ["La", "2b", 0.5, 0.4108, 0.0138], ["Cu", "2a", 0, 0.3439, 0.7615], ["Cu", "2b", 0.5, 0.1502, 0.2573]], "relaxed_in": "r²SCAN", "starting_structure": "a calculated one from the Alexandria database"}, "values": {"sites": {"Ca": {"Vzz_1e21_V_per_m2": -0.32, "asymmetry": 0.8, "isotope": "43Ca", "quadrupole_coupling_size_MHz": 0.32, "highest_NQR_line_MHz": 0.064}, "La1": {"Vzz_1e21_V_per_m2": -6.99, "asymmetry": 0.72, "isotope": "139La", "quadrupole_coupling_size_MHz": 34.8, "highest_NQR_line_MHz": 7.05}, "La2": {"Vzz_1e21_V_per_m2": -6.7, "asymmetry": 0.85, "isotope": "139La", "quadrupole_coupling_size_MHz": 33.4, "highest_NQR_line_MHz": 6.59}, "La3": {"Vzz_1e21_V_per_m2": 3.03, "asymmetry": 0.29, "isotope": "139La", "quadrupole_coupling_size_MHz": 15.1, "highest_NQR_line_MHz": 3.2}, "Cu1": {"Vzz_1e21_V_per_m2": 2.07, "asymmetry": 0.62, "Vzz_axis": "at 38° to its shortest bond (to La)", "isotope": "63Cu", "quadrupole_coupling_size_MHz": 11.0, "highest_NQR_line_MHz": 5.84}, "Cu2": {"Vzz_1e21_V_per_m2": -4.2, "asymmetry": 0.25, "Vzz_axis": "along a", "isotope": "63Cu", "quadrupole_coupling_size_MHz": 22.3, "highest_NQR_line_MHz": 11.3}}}, "ground_state": {"method": "r²SCAN", "program": "dft", "energy_above_hull_meV_per_atom": 28, "magnetic_order": "none"}, "notes_on_the_results": {"notes": ["By Löwdin's projections, Cu1's d orbitals hold 9.67 electrons, and dxy + dx²−y² − (dxz + dyz)/2 − dz² is +0.01, with z along the axis of Vzz; Cu2's d orbitals hold 9.68 electrons, and dxy + dx²−y² − (dxz + dyz)/2 − dz² is −0.01, with z along the axis of Vzz. These counts move charge from anions to cations, so they compare only between sites with like neighbours, and to about 0.03 electron. A positive imbalance makes Vzz more positive, but uneven p orbitals, which aren't counted, often outweigh it.", "At Ca, La1, La2 and La3, a coarser mesh of k-points may change the gradient by up to a quarter, or by 0.04 × 10²¹ V/m² where it is small.", "Where the asymmetry is near 1, Vzz's sign and axis say little."]}, "run_times": {"this_property": ["r²SCAN single point with electric field gradients, 2 runs (12 atoms): 25 s (540 k-points) and 27 s (280 k-points) on 16 vCPUs (AMD EPYC).", "r²SCAN single point (12 atoms, 280 k-points): 32 s on 16 vCPUs (AMD EPYC).", "Together these used 22 vCPU-minutes."]}}